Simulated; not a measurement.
{"formula": "Ag2IrO4", "space_group": "C2/m", "property": "plasma frequency and Fermi velocity", "method": {"name": "r²SCAN", "program": "The DFT code and BoltzTraP2 26.3.1", "known_error": "In our tests on 28 metals, its plasma frequencies missed the measured ones by 13% in the median and were mostly too high, most of all in the magnets Fe and FeSn, at 1.7 and 2.6 times the measured."}, "notes": ["BoltzTraP2 interpolated the bands from 704 irreducible k-points. The sums over the Fermi surface are at 300 K, without spin–orbit coupling. The plasma frequency is Drude's, unscreened. All electrons are taken to have one mean free path λ, which isn't calculated. Correlations that make electrons heavier are left out.", "These are the figures of the magnetic order that is given, and can change much with that order.", "The remaining notes are on the crystal's structure and ground state.", "Without a U, r²SCAN can turn an insulating oxide or halide with moments into a metal.", "The magnetic orders were compared without spin–orbit coupling, which is strong on Ir, and can change which is lowest.", "r²SCAN can give a metal moments that are too large, or that the real one lacks, and can choose the wrong order."], "caution": "The crystal's structure or ground state is in some doubt; see the notes after the results.", "values": {"plasma_frequency_eV": 1.92, "rms_fermi_velocity_1e5_m_per_s": 2.0, "resistivity_times_mean_free_path_1e-16_ohm_m2": 30.6, "lowest_plasma_frequency_eV": 1.38, "highest_plasma_frequency_eV": 2.39, "resistivity_times_mean_free_path_along_best_axis_1e-16_ohm_m2": 22.3, "resistivity_times_mean_free_path_along_worst_axis_1e-16_ohm_m2": 50.9, "spin_polarisation_of_current_percent": 14}, "structure": {"cell": {"a": 12.238, "b": 3.099, "c": 5.064, "beta": 111.99}, "sites": [["Ag", "4i", 0.3052, 0, 0.3399], ["Ir", "2a", 0, 0, 0], ["O", "4i", 0.1463, 0, 0.9676], ["O", "4i", 0.4504, 0, 0.7359]], "relaxed_in": "r²SCAN", "starting_structure": "a calculated one from the Alexandria database"}, "ground_state": {"method": "r²SCAN", "program": "dft", "energy_above_hull_meV_per_atom": 2, "magnetic_order": "ferromagnetic", "kind_of_order_is_decided_in_this_method": false}, "notes_on_the_results": {"notes": ["The plasma frequency is 2.39 eV at 9° from the normal to the bc plane, 1.86 along b and 1.38 at 9° from c, with a root mean square of 1.92.", "The resistivity times λ is 22.3 × 10⁻¹⁶ Ω m² at 11° from a, 29.6 along b and 50.9 at 11° from the normal to the ab plane, with a harmonic mean of 30.6.", "The mean plasma frequency is 1.45 eV for the majority spin and 1.26 eV for the minority spin, which add in squares. In these sums the two spins have 0.35 and 0.10 states per eV and atom, with root-mean-square velocities of 1.70 and 2.83 × 10⁵ m/s. With one relaxation time, the current's spin polarisation is 14%, in favour of the majority spin.", "The remaining notes are on the crystal's structure and ground state.", "The magnetic order is undecided, since the lowest states are too close to rank with confidence.", "Spin–orbit coupling takes the ground state's largest spin moment from 0.33 to 0.20 μB."]}, "run_times": {"this_property": ["r²SCAN single point with band energies, 3 runs (7 atoms, 1,280 k-points, spin-polarised): from 21 s (bands at 221 k-points) to 26 s (bands at 320 k-points) on 16 vCPUs (AMD EPYC), summing to 70 s.", "BoltzTraP2, band interpolation and Boltzmann transport, 2 runs (7 atoms, 6 bands): 4 s (221 irreducible k-points) and 5 s (704 irreducible k-points) on 4 vCPUs (Intel Xeon).", "Together these used 19 vCPU-minutes."]}}